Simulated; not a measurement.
{"formula": "Li2MoO3(TeO3)", "space_group": "P2_1/c", "property": "relaxed structure and ground state", "method": {"name": "r²SCAN+D4", "program": "dft", "in_general": "The crystal is relaxed with density functional theory in a plane-wave PAW code, using r²SCAN+D4, with spin. That is r²SCAN, a meta-GGA functional, with the D4 correction for dispersion forces. DFT starts from a learned potential's guess (PET-MAD or PET-OMat) where that lies near the starting structure, and from the starting structure too where the guess goes far. A few collinear magnetic orders are tried wherever a moment survives, and the relaxation keeps the starting symmetry unless such an order lowers it. All this is at 0 K, for perfectly ordered crystals, without zero-point energy, spin–orbit coupling or a Hubbard U. D4 adds an attraction between pairs of atoms, whose strength goes by their elements, their numbers of neighbours and their estimated charges, and a term for triples. For many elements the pairs' strength can change abruptly with the number of neighbours, which put steps of up to 40 meV per atom in the energies of their measured crystals as we scaled the cells. Such steps turned up with Be, Na, Mg, K, Ca, Cr, Mn, Fe, Co, Ni, Rb, Sr, Tc, Ru, Pd, In, Sn, Cs, Ba, Eu, Re, Os, Tl and Pb, though seldom with some of them. Smaller ones, of up to about 7 meV per atom, also turned up with some of the other elements, most often Mo and W."}, "values": {"volume_Å3_per_atom": 12.02, "density_g_per_cm3": 4.6, "formation_energy_eV_per_atom": -1.966, "band_gap_eV": 3.34, "least_direct_gap_eV": 3.44, "magnetic_order": "none"}, "structure": {"cell": {"a": 5.361, "b": 12.973, "c": 8.399, "beta": 124.57}, "sites": [["Li", "4e", 0.0341, 0.0698, 0.234], ["Li", "4e", 0.2599, 0.1473, 0.0166], ["Mo", "4e", 0.4732, 0.0888, 0.7546], ["Te", "4e", 0.1857, 0.7069, 0.9362], ["O", "4e", 0.1619, 0.0542, 0.7646], ["O", "4e", 0.1929, 0.691, 0.7091], ["O", "4e", 0.2179, 0.2496, 0.6908], ["O", "4e", 0.3027, 0.0222, 0.1618], ["O", "4e", 0.3129, 0.0914, 0.507], ["O", "4e", 0.3347, 0.6554, 0.4655]], "relaxed_in": "r²SCAN+D4", "starting_structure": "a measured one from the Crystallography Open Database", "before_relaxation": {"space_group": "P2_1/c", "cell": {"a": 5.383, "b": 13.003, "c": 8.454, "beta": 124.62}, "sites": [["Li", "4e", 0.0323, 0.07, 0.2329], ["Li", "4e", 0.2581, 0.1476, 0.0164], ["Mo", "4e", 0.4702, 0.0897, 0.7528], ["Te", "4e", 0.1861, 0.7078, 0.9346], ["O", "4e", 0.1642, 0.0534, 0.7641], ["O", "4e", 0.1935, 0.6919, 0.7115], ["O", "4e", 0.2164, 0.2489, 0.6916], ["O", "4e", 0.3038, 0.0197, 0.1633], ["O", "4e", 0.3102, 0.0909, 0.5079], ["O", "4e", 0.3346, 0.6559, 0.4671]]}}, "measured": ["Measured at 293 K: a = 5.383 Å, b = 13.003 Å, c = 8.454 Å and β = 124.62° (Nguyen and Halasyamani, Inorganic Chemistry, 2012; COD 4330275). The relaxed volume is 1.2% smaller. In the measured cell, the relaxed fractional coordinates put every atom within 0.04 Å of its measured place."], "notes_on_the_results": {"notes": ["Relaxed Li₂MoO₃(TeO₃): space group P2_1/c, 40 atoms in the primitive cell, 12.02 Å³ per atom, 4.60 g/cm³", "Neighbours: Li1 has 5 O (4 at 1.92 to 2.05 and 1 at 2.64 Å) [1 more O at 2.99 Å]. Li2 has 5 O at 1.96 to 2.23 Å. Mo has 6 O (3 at 1.74 to 1.78 and 3 at 2.11 to 2.38 Å) [MoO₆ octahedron, uneven bonds, angles 75 to 105°]. Te has 3 O (1 at 1.87, 1 at 1.91 and 1 at 1.94 Å) [TeO₃ trigonal pyramid]. O1 has 1 Mo at 1.78 Å and 2 Li at 1.93 and 2.23 Å. O2 has 1 Te at 1.94 Å, 1 Mo at 2.11 Å and 1 Li at 2.14 Å. O3 has 1 Te at 1.87 Å, 2 Li at 2.09 and 2.64 Å and 1 Mo at 2.38 Å. O4 has 1 Mo at 1.75 Å and 2 Li at 1.95 and 1.96 Å. O5 has 1 Mo at 1.74 Å and 1 Li at 1.92 Å. O6 has 1 Te at 1.91 Å, 2 Li at 2.05 and 2.09 Å and 1 Mo at 2.14 Å. The shortest Li–Li distance is 2.88 Å and Li–Mo 3.10 Å.", "Formation energy: −1.966 eV per atom, from bcc Li (space group Im-3m), bcc Mo (space group Im-3m), trigonal Te (space group P3_121) and O₂ molecules.", "Magnetism: no moments survive from a start with parallel spins.", "Band gap (r²SCAN+D4): 3.34 eV, indirect, from Γ to the zone-boundary point k = (0, 0.5, 0.5). The least direct gap is 3.44 eV, at Γ. Here k is in the reciprocal axes of the conventional cell."]}, "run_times": {"this_calculation": ["The learned potential PET-MAD, first guess at the structure, which DFT may not use (40 atoms): 56 s on 4 vCPUs (AMD EPYC).", "r²SCAN+D4 single point, 2 runs (40 atoms): 21 s (80 k-points) and 28 s (20 k-points, spin-polarised) on 16 vCPUs (Intel Xeon).", "r²SCAN+D4 relaxation (40 atoms, 20 k-points, 8 steps): 24 s on 16 vCPUs (Intel Xeon).", "r²SCAN+D4 single point with band energies, 2 runs (40 atoms, 20 k-points): 22 s (bands at 28 k-points) and 60 s (bands at 80 k-points) on 16 vCPUs (Intel Xeon).", "Together these used 45 vCPU-minutes."]}}